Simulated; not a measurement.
{"formula": "CsHgVCl6", "space_group": "C2", "property": "effective masses", "method": {"name": "r²SCAN+U+rVV10 without spin–orbit coupling or phonons, as the bare bands' conductivity masses, averaged over each edge's carriers at 300 K", "program": "The DFT code and BoltzTraP2 26.3.1"}, "notes": ["A carrier's mass is the harmonic mean over directions.", "The distance to the next band is the least at one k-point, among the states within 0.1 eV of the edge.", "The moments are held in their order, which a real crystal may have lost at 300 K. Another order, even of nearly the same energy, can halve or double a heavy mass.", "Values are capped at 50 mₑ. A heavier mass is only rough, and the interpolation's noise can make it far too light.", "These masses can depend strongly on the U, and with the same U two codes differed by a quarter in one of our tests. Real carriers in such a crystal may hop as small polarons, which are left out.", "The remaining notes are on the crystal's structure and ground state.", "In our tests on five chlorides and bromides, the gap in r²SCAN with a U was up to 1.5 eV too narrow.", "r²SCAN+U+rVV10 can choose the wrong magnetic order, or give one to a crystal that really has none.", "With a U, an order of the d orbitals can distort a crystal far more than it really does."], "caution": "Some of these results are doubtful; see the notes after them.", "values": {"electron_mass_mₑ": 17, "electron_masses_by_direction_mₑ": {"along a": 6.2, "along b": "over 50", "along c": "over 50"}, "electron_density_of_states_mass_mₑ": 9.6, "effective_density_of_conduction_states_at_300_K_per_cm3": 7.4e+20, "distance_to_the_next_conduction_band_of_its_spin_eV": 1.1, "hole_mass_mₑ": 22, "hole_masses_by_direction_mₑ": {"along a": 11, "along b": 34, "normal to the ab plane": "over 50"}, "hole_density_of_states_mass_mₑ": 9.9, "effective_density_of_valence_states_at_300_K_per_cm3": 7.8e+20, "distance_to_the_next_valence_band_of_its_spin_eV": 0.01}, "structure": {"cell": {"a": 6.661, "b": 11.45, "c": 7.556, "beta": 90.74}, "sites": [["Cs", "2a", 0, 0, 0], ["Hg", "2b", 0, 0.3303, 0.5], ["V", "2b", 0, 0.6657, 0.5], ["Cl", "4c", 0.1182, 0.5116, 0.6926], ["Cl", "4c", 0.1586, 0.8024, 0.6906], ["Cl", "4c", 0.205, 0.1729, 0.6819]], "relaxed_in": "r²SCAN+U+rVV10 (U = 1 eV on V)", "starting_structure": "a calculated one from the Alexandria database"}, "ground_state": {"method": "r²SCAN+U+rVV10", "program": "dft", "energy_above_hull_meV_per_atom": 60, "magnetic_order": "antiferromagnetic"}, "notes_on_the_results": {"notes": ["Electrons: 6.21 mₑ along a, 120 along b and 300 along c, with a harmonic mean of 17.3. Their density-of-states mass, with all bands and valleys, is 9.56 mₑ. At the edge's own wavevector, the next band of its spin lies 1.13 eV higher. Among the states within 0.1 eV of the edge, that vertical distance falls to about 1.10 eV.", "Holes: 10.9 mₑ along a, 33.6 along b and 55 normal to the ab plane, with a harmonic mean of 21.5. Their density-of-states mass, with all bands and valleys, is 9.90 mₑ. At the edge's own wavevector, the next band of its spin lies 0.14 eV lower. Among the states within 0.1 eV of the edge, that vertical distance falls to about 0.01 eV.", "The gap of these bands, 1.58 eV, is well under HSE06's, 2.97, but HSE06 can overstate the gaps of such compounds, so either may be the nearer.", "The magnetic cell is twice as large as the crystal's primitive cell. That folds the bands, so the next band can be the same one, brought from another wavevector.", "The remaining notes are on the crystal's structure and ground state.", "The crystal's relaxation began in space group P312 with 9 atoms in the primitive cell, and didn't keep that symmetry."], "on_the_method": {"known_error": "We have no test on magnets or on bands as narrow as its electrons' and holes', whose masses depend strongly on the functional and the U, and whose real carriers often hop as small polarons."}}, "run_times": {"this_property": ["r²SCAN+U+rVV10 single point with band energies, 4 runs (18 atoms, 72 k-points, spin-polarised): from 24 s (bands at 33 k-points) to 4.5 min (bands at 320 k-points) on 16 vCPUs, summing to 8.9 min.", "BoltzTraP2, band interpolation and Boltzmann transport (18 atoms, 10 bands, 117 irreducible k-points): 3 s on 4 vCPUs (AMD EPYC).", "Together these used 2.4 vCPU-hours."]}}